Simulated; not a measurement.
{"material": "amorphous Al₀.₉Ca₀.₁O₁.₄₅ on 4H-SiC", "family": "amorphous insulators on GaN and silicon carbide", "design": {"channel": "4H-SiC", "host": "Al", "guest": "Ca", "share": 0.1, "nitrogen": 0}, "what": "one periodic stack of amorphous Al₀.₉Ca₀.₁O₁.₄₅ and 4H-SiC(0001), with two interfaces", "formula": "Al42Ca5C120H24O80Si120", "method": "Quenched from the melt with the learned potential PET-MAD, and partly relaxed in r²SCAN with the channel's inner planes held. The barriers use this stack's line-up, HSE06 edges for the channel, and dielectric-dependent PBE0 edges for the vibrating glass. The channel is two mirrored halves, whose backs are capped with hydrogen and face each other across a gap.", "check_against_measurements": {"summary": "Barriers for holes were compared with 18 photoemission values from three groups, mostly of simple oxides on GaN. A change of insulator within one group's values was 0.63 eV off, against 1.03 eV for predicting no change, but among the metal oxides alone it was hardly better than predicting no change. Barriers for electrons failed the same check (1.6 eV off, no better than no change), and oxynitrides, the interface's own dipole and the other properties are unchecked.", "properties": {"barrier for holes": {"bar": "missed, with an error in a change of 0.63 eV, where 0.5 was allowed and predicting no change gives 1.03", "least_change_taken_as_resolved": "0.65 eV"}}, "failed": {"barrier for electrons": "an error in a change of 1.63 eV, against a bar of 0.50 and 1.60 for predicting no change"}}, "known_limit": "Against 12 measured cases on GaN and SiC, ten of this method's conduction edges were within about 0.8 eV, as often high as low. MgO's was about 3 eV too low, and that of an oxide of Al and Ti 1.5 eV too high. So a change in the barrier for electrons between insulators was no better than predicting none.", "caveats": ["By our own rule, a cell is partly crystallised if its cations' strongest Bragg peak is over half a perfect crystal's. Glassy ones have 0.15 to 0.4 of it, and some lie between.", "The hybrid's gaps of these glasses can miss those of real films by about 2 eV either way. Silica's is 9.9 eV against a measured 8.9 (Afanas'ev and Stesmans, 2000), and MgO's barriers on GaN are 2.3 eV for holes and 0.1 for electrons, against a measured 1.2 and 2.8 (Supardan and colleagues, 2019)."], "against_photoemission": "This very pair wasn't compared. In the check's Al₂O₃ on 4H-SiC, the insulator's conduction edge over the channel's valence edge is 0.82 eV below one group's measured value, and the barrier for holes is 0.71 eV above one group's measured value. This design may miss by another amount.", "quench_ps": 13.8, "partly_crystallised": false, "strongest_bragg_peak_of_the_cations": 0.209, "barriers_ev": {"electrons": 1.281, "holes": 2.66}, "r2scan_gap_at_one_k_point_ev": 2.926, "largest_force_left_ev_angstrom": 0.061, "structure_from_learned_potential": {"lattice_angstrom": [[9.228, 5.328, 0.0], [-9.228, 5.328, 0.0], [0.0, 0.0, 46.507]], "sites_fractional": [["Si", 0.9998, 0.5045, 0.5885], ["Si", 0.1704, 0.8351, 0.5884], ["Si", 0.9928, 0.9955, 0.5888], ["Si", 0.1613, 0.3299, 0.5886], ["Si", 0.3318, 0.6647, 0.5874], ["Si", 0.3263, 0.1662, 0.5893], ["Si", 0.4955, 0.5004, 0.5907], ["Si", 0.6615, 0.835, 0.5914], ["Si", 0.498, 0.0055, 0.5901], ["Si", 0.6677, 0.3337, 0.5901], ["Si", 0.8317, 0.6663, 0.5903], ["Si", 0.8338, 0.1687, 0.5887], ["C", 0.166, 0.6679, 0.5748], ["C", 0.3322, 0.0031, 0.5756], ["C", 0.1608, 0.1642, 0.5754], ["C", 0.3298, 0.4968, 0.5753], ["C", 0.497, 0.8361, 0.5764], ["C", 0.4982, 0.333, 0.5775], ["C", 0.6648, 0.6678, 0.5774], ["C", 0.8295, 0.9994, 0.576], ["C", 0.6662, 0.1674, 0.5759], ["C", 0.8315, 0.5009, 0.5761], ["C", 0.9994, 0.8319, 0.5764], ["C", 0.9991, 0.3365, 0.5757], ["Si", 0.1664, 0.6669, 0.5345], ["Si", 0.3333, 0.0006, 0.535], ["Si", 0.1657, 0.1662, 0.5349], ["Si", 0.3328, 0.4992, 0.5349], ["Si", 0.5, 0.8343, 0.5355], ["Si", 0.4998, 0.3334, 0.5358], ["Si", 0.6662, 0.667, 0.536], ["Si", 0.8322, 0.9995, 0.5353], ["Si", 0.6664, 0.1666, 0.5352], ["Si", 0.8327, 0.5001, 0.5352], ["Si", 0.9997, 0.8329, 0.5353], ["Si", 1.0, 0.334, 0.5349], ["C", 0.1667, 0.5, 0.5217], ["C", 0.3333, 0.8333, 0.5217], ["C", 0.1667, 1.0, 0.5217], ["C", 0.3333, 0.3333, 0.5217], ["C", 0.5, 0.6667, 0.5217], ["C", 0.5, 0.1667, 0.5217], ["C", 0.6667, 0.5, 0.5217], ["C", 0.8333, 0.8333, 0.5217], ["C", 0.6667, 1.0, 0.5217], ["C", 0.8333, 0.3333, 0.5217], ["C", 0.0, 0.6667, 0.5217], ["C", 0.0, 0.1667, 0.5217], ["Si", 0.1667, 0.5, 0.481], ["Si", 0.3333, 0.8333, 0.481], ["Si", 0.1667, 1.0, 0.481], ["Si", 0.3333, 0.3333, 0.481], ["Si", 0.5, 0.6667, 0.481], ["Si", 0.5, 0.1667, 0.481], ["Si", 0.6667, 0.5, 0.481], ["Si", 0.8333, 0.8333, 0.481], ["Si", 0.6667, 1.0, 0.481], ["Si", 0.8333, 0.3333, 0.481], ["Si", 0.0, 0.6667, 0.481], ["Si", 0.0, 0.1667, 0.481], ["C", 0.1667, 0.6667, 0.4674], ["C", 0.3333, 0.0, 0.4674], ["C", 0.1667, 0.1667, 0.4674], ["C", 0.3333, 0.5, 0.4674], ["C", 0.5, 0.8333, 0.4674], ["C", 0.5, 0.3333, 0.4674], ["C", 0.6667, 0.6667, 0.4674], ["C", 0.8333, 0.0, 0.4674], ["C", 0.6667, 0.1667, 0.4674], ["C", 0.8333, 0.5, 0.4674], ["C", 0.0, 0.8333, 0.4674], ["C", 0.0, 0.3333, 0.4674], ["Si", 0.1667, 0.6667, 0.4268], ["Si", 0.3333, 0.0, 0.4268], ["Si", 0.1667, 0.1667, 0.4268], ["Si", 0.3333, 0.5, 0.4268], ["Si", 0.5, 0.8333, 0.4268], ["Si", 0.5, 0.3333, 0.4268], ["Si", 0.6667, 0.6667, 0.4268], ["Si", 0.8333, 0.0, 0.4268], ["Si", 0.6667, 0.1667, 0.4268], ["Si", 0.8333, 0.5, 0.4268], ["Si", 0.0, 0.8333, 0.4268], ["Si", 0.0, 0.3333, 0.4268], ["C", 1.0, 0.5, 0.4134], ["C", 0.1667, 0.8333, 0.4134], ["C", 0.0, 0.0, 0.4134], ["C", 0.1667, 0.3333, 0.4134], ["C", 0.3333, 0.6667, 0.4134], ["C", 0.3333, 0.1667, 0.4134], ["C", 0.5, 0.5, 0.4134], ["C", 0.6667, 0.8333, 0.4134], ["C", 0.5, 1.0, 0.4134], ["C", 0.6667, 0.3333, 0.4134], ["C", 0.8333, 0.6667, 0.4134], ["C", 0.8333, 0.1667, 0.4134], ["Si", 1.0, 0.5, 0.3727], ["Si", 0.1667, 0.8333, 0.3727], ["Si", 0.0, 0.0, 0.3727], ["Si", 0.1667, 0.3333, 0.3727], ["Si", 0.3333, 0.6667, 0.3727], ["Si", 0.3333, 0.1667, 0.3727], ["Si", 0.5, 0.5, 0.3727], ["Si", 0.6667, 0.8333, 0.3727], ["Si", 0.5, 1.0, 0.3727], ["Si", 0.6667, 0.3333, 0.3727], ["Si", 0.8333, 0.6667, 0.3727], ["Si", 0.8333, 0.1667, 0.3727], ["C", 0.1667, 0.6667, 0.3591], ["C", 0.3333, 0.0, 0.3591], ["C", 0.1667, 0.1667, 0.3591], ["C", 0.3333, 0.5, 0.3591], ["C", 0.5, 0.8333, 0.3591], ["C", 0.5, 0.3333, 0.3591], ["C", 0.6667, 0.6667, 0.3591], ["C", 0.8333, 0.0, 0.3591], ["C", 0.6667, 0.1667, 0.3591], ["C", 0.8333, 0.5, 0.3591], ["C", 0.0, 0.8333, 0.3591], ["C", 0.0, 0.3333, 0.3591], ["H", 0.1667, 0.6667, 0.3361], ["H", 0.3333, 0.0, 0.3361], ["H", 0.1667, 0.1667, 0.3361], ["H", 0.3333, 0.5, 0.3361], ["H", 0.5, 0.8333, 0.3361], ["H", 0.5, 0.3333, 0.3361], ["H", 0.6667, 0.6667, 0.3361], ["H", 0.8333, 0.0, 0.3361], ["H", 0.6667, 0.1667, 0.3361], ["H", 0.8333, 0.5, 0.3361], ["H", 0.0, 0.8333, 0.3361], ["H", 0.0, 0.3333, 0.3361], ["Si", 0.0033, 0.5029, 0.9983], ["Si", 0.166, 0.8362, 0.0001], ["Si", 0.0064, 0.0083, 0.0025], ["Si", 0.1711, 0.338, 0.0005], ["Si", 0.3387, 0.6763, 0.9967], ["Si", 0.3351, 0.1699, 0.0012], ["Si", 0.5046, 0.507, 0.9996], ["Si", 0.6687, 0.8372, 0.9987], ["Si", 0.504, 0.0117, 0.9988], ["Si", 0.6716, 0.3444, 0.9995], ["Si", 0.8345, 0.6704, 0.0031], ["Si", 0.8374, 0.1721, 0.0002], ["C", 0.1703, 0.6702, 0.0118], ["C", 0.334, 0.0027, 0.0134], ["C", 0.1717, 0.174, 0.0147], ["C", 0.3372, 0.5079, 0.0117], ["C", 0.5028, 0.8411, 0.0119], ["C", 0.5016, 0.3383, 0.0132], ["C", 0.6677, 0.671, 0.0143], ["C", 0.8351, 0.0034, 0.0131], ["C", 0.6711, 0.1751, 0.0129], ["C", 0.8394, 0.5053, 0.0139], ["C", 0.0015, 0.8379, 0.0148], ["C", 0.0047, 0.3384, 0.0134], ["Si", 0.1677, 0.6671, 0.0534], ["Si", 0.3335, 0.0001, 0.0541], ["Si", 0.1676, 0.1681, 0.0549], ["Si", 0.3341, 0.502, 0.0535], ["Si", 0.5001, 0.8346, 0.0532], ["Si", 0.5004, 0.3343, 0.0541], ["Si", 0.6663, 0.6673, 0.0545], ["Si", 0.8329, 0.0001, 0.0541], ["Si", 0.6673, 0.1681, 0.0538], ["Si", 0.8347, 0.5003, 0.0544], ["Si", 0.0003, 0.8339, 0.0549], ["Si", 0.0008, 0.3345, 0.0541], ["C", 0.1667, 0.5, 0.0676], ["C", 0.3333, 0.8333, 0.0676], ["C", 0.1667, 1.0, 0.0676], ["C", 0.3333, 0.3333, 0.0676], ["C", 0.5, 0.6667, 0.0676], ["C", 0.5, 0.1667, 0.0676], ["C", 0.6667, 0.5, 0.0676], ["C", 0.8333, 0.8333, 0.0676], ["C", 0.6667, 1.0, 0.0676], ["C", 0.8333, 0.3333, 0.0676], ["C", 0.0, 0.6667, 0.0676], ["C", 0.0, 0.1667, 0.0676], ["Si", 0.1667, 0.5, 0.1083], ["Si", 0.3333, 0.8333, 0.1083], ["Si", 0.1667, 1.0, 0.1083], ["Si", 0.3333, 0.3333, 0.1083], ["Si", 0.5, 0.6667, 0.1083], ["Si", 0.5, 0.1667, 0.1083], ["Si", 0.6667, 0.5, 0.1083], ["Si", 0.8333, 0.8333, 0.1083], ["Si", 0.6667, 1.0, 0.1083], ["Si", 0.8333, 0.3333, 0.1083], ["Si", 0.0, 0.6667, 0.1083], ["Si", 0.0, 0.1667, 0.1083], ["C", 0.1667, 0.6667, 0.1218], ["C", 0.3333, 0.0, 0.1218], ["C", 0.1667, 0.1667, 0.1218], ["C", 0.3333, 0.5, 0.1218], ["C", 0.5, 0.8333, 0.1218], ["C", 0.5, 0.3333, 0.1218], ["C", 0.6667, 0.6667, 0.1218], ["C", 0.8333, 0.0, 0.1218], ["C", 0.6667, 0.1667, 0.1218], ["C", 0.8333, 0.5, 0.1218], ["C", 0.0, 0.8333, 0.1218], ["C", 0.0, 0.3333, 0.1218], ["Si", 0.1667, 0.6667, 0.1624], ["Si", 0.3333, 0.0, 0.1624], ["Si", 0.1667, 0.1667, 0.1624], ["Si", 0.3333, 0.5, 0.1624], ["Si", 0.5, 0.8333, 0.1624], ["Si", 0.5, 0.3333, 0.1624], ["Si", 0.6667, 0.6667, 0.1624], ["Si", 0.8333, 0.0, 0.1624], ["Si", 0.6667, 0.1667, 0.1624], ["Si", 0.8333, 0.5, 0.1624], ["Si", 0.0, 0.8333, 0.1624], ["Si", 0.0, 0.3333, 0.1624], ["C", 1.0, 0.5, 0.1758], ["C", 0.1667, 0.8333, 0.1758], ["C", 0.0, 0.0, 0.1758], ["C", 0.1667, 0.3333, 0.1758], ["C", 0.3333, 0.6667, 0.1758], ["C", 0.3333, 0.1667, 0.1758], ["C", 0.5, 0.5, 0.1758], ["C", 0.6667, 0.8333, 0.1758], ["C", 0.5, 1.0, 0.1758], ["C", 0.6667, 0.3333, 0.1758], ["C", 0.8333, 0.6667, 0.1758], ["C", 0.8333, 0.1667, 0.1758], ["Si", 1.0, 0.5, 0.2166], ["Si", 0.1667, 0.8333, 0.2166], ["Si", 0.0, 0.0, 0.2166], ["Si", 0.1667, 0.3333, 0.2166], ["Si", 0.3333, 0.6667, 0.2166], ["Si", 0.3333, 0.1667, 0.2166], ["Si", 0.5, 0.5, 0.2166], ["Si", 0.6667, 0.8333, 0.2166], ["Si", 0.5, 1.0, 0.2166], ["Si", 0.6667, 0.3333, 0.2166], ["Si", 0.8333, 0.6667, 0.2166], ["Si", 0.8333, 0.1667, 0.2166], ["C", 0.1667, 0.6667, 0.2301], ["C", 0.3333, 0.0, 0.2301], ["C", 0.1667, 0.1667, 0.2301], ["C", 0.3333, 0.5, 0.2301], ["C", 0.5, 0.8333, 0.2301], ["C", 0.5, 0.3333, 0.2301], ["C", 0.6667, 0.6667, 0.2301], ["C", 0.8333, 0.0, 0.2301], ["C", 0.6667, 0.1667, 0.2301], ["C", 0.8333, 0.5, 0.2301], ["C", 0.0, 0.8333, 0.2301], ["C", 0.0, 0.3333, 0.2301], ["H", 0.1667, 0.6667, 0.2531], ["H", 0.3333, 0.0, 0.2531], ["H", 0.1667, 0.1667, 0.2531], ["H", 0.3333, 0.5, 0.2531], ["H", 0.5, 0.8333, 0.2531], ["H", 0.5, 0.3333, 0.2531], ["H", 0.6667, 0.6667, 0.2531], ["H", 0.8333, 0.0, 0.2531], ["H", 0.6667, 0.1667, 0.2531], ["H", 0.8333, 0.5, 0.2531], ["H", 0.0, 0.8333, 0.2531], ["H", 0.0, 0.3333, 0.2531], ["Al", 0.7145, 0.572, 0.8888], ["Al", 0.1454, 0.0293, 0.7383], ["O", 0.346, 0.3981, 0.759], ["O", 0.4845, 0.3527, 0.7117], ["O", 0.8313, 0.6769, 0.8595], ["O", 0.654, 0.0268, 0.671], ["O", 0.1763, 0.5224, 0.7765], ["O", 0.7816, 0.649, 0.7261], ["O", 0.1339, 0.661, 0.9134], ["O", 0.9903, 0.9988, 0.8721], ["Al", 0.9886, 0.838, 0.9532], ["Al", 0.4053, 0.0906, 0.9391], ["O", 0.5034, 0.9211, 0.8608], ["Al", 0.6916, 0.5263, 0.9456], ["O", 0.9649, 0.6806, 0.6709], ["O", 0.1831, 0.2052, 0.7223], ["Al", 0.3128, 0.757, 0.9266], ["O", 0.3533, 0.6841, 0.9606], ["O", 0.6876, 0.3369, 0.6255], ["O", 0.4695, 0.7474, 0.9113], ["O", 0.1492, 0.8832, 0.7233], ["Al", 0.8655, 0.859, 0.8523], ["O", 0.7462, 0.9832, 0.9043], ["O", 0.2852, 0.1552, 0.913], ["O", 0.025, 0.191, 0.6705], ["O", 0.7906, 0.8221, 0.6726], ["O", 0.0189, 0.6508, 0.8156], ["Al", 0.9406, 0.8252, 0.6522], ["O", 0.7683, 0.3656, 0.7182], ["O", 0.6528, 0.8416, 0.6256], ["O", 0.4529, 0.1508, 0.6706], ["Al", 0.9493, 0.4345, 0.7281], ["O", 0.102, 0.5919, 0.7125], ["O", 0.7521, 0.9312, 0.7818], ["O", 0.5517, 0.4243, 0.8741], ["O", 0.0041, 0.4877, 0.9632], ["O", 0.0535, 0.0223, 0.7711], ["Al", 0.4465, 0.314, 0.7727], ["O", 0.9412, 0.5413, 0.7599], ["O", 0.1968, 0.8344, 0.6242], ["Ca", 0.1459, 0.8928, 0.8912], ["Al", 0.4511, 0.2492, 0.8917], ["O", 0.9585, 0.8693, 0.919], ["O", 0.6703, 0.464, 0.6737], ["O", 0.3382, 0.3731, 0.6727], ["O", 0.4611, 0.1743, 0.8582], ["Al", 0.5978, 0.8645, 0.883], ["O", 0.5495, 0.2272, 0.9184], ["O", 0.8506, 0.3418, 0.664], ["Al", 0.121, 0.8467, 0.8161], ["O", 0.4741, 0.4975, 0.6252], ["O", 0.6237, 0.4208, 0.7588], ["O", 0.498, 0.0363, 0.6252], ["Al", 0.4189, 0.0049, 0.8438], ["O", 0.1754, 0.5027, 0.6635], ["Ca", 0.5681, 0.8583, 0.8167], ["Ca", 0.5876, 0.1189, 0.7099], ["O", 0.5238, 0.5257, 0.964], ["Al", 0.3356, 0.3799, 0.7157], ["Al", 0.5413, 0.6867, 0.9405], ["Al", 0.342, 0.5647, 0.7597], ["O", 0.1655, 0.3193, 0.9645], ["O", 0.8136, 0.5326, 0.9159], ["Al", 0.1044, 0.7509, 0.6981], ["O", 0.6854, 0.8215, 0.8541], ["O", 0.2089, 0.8307, 0.7834], ["O", 0.3239, 0.1636, 0.9653], ["Al", 0.8386, 0.6058, 0.8235], ["Ca", 0.7017, 0.1478, 0.9271], ["O", 0.2552, 0.7769, 0.675], ["Al", 0.9703, 0.5174, 0.925], ["Al", 0.3898, 0.989, 0.7737], ["O", 0.9283, 0.3427, 0.9165], ["O", 0.3419, 0.9308, 0.919], ["Ca", 0.0967, 0.2615, 0.7696], ["O", 0.7164, 0.4285, 0.8261], ["O", 0.841, 0.185, 0.624], ["Al", 0.7948, 0.815, 0.711], ["Al", 0.8908, 0.8896, 0.7865], ["O", 0.8504, 0.178, 0.9654], ["O", 0.5051, 0.0403, 0.9643], ["Al", 0.6747, 0.4605, 0.7136], ["Al", 0.0082, 0.1587, 0.7078], ["Al", 0.4818, 0.33, 0.6726], ["O", 0.0315, 0.0121, 0.9673], ["O", 0.2291, 0.9095, 0.8457], ["Al", 0.3144, 0.0128, 0.6475], ["O", 0.8452, 0.666, 0.6259], ["O", 0.9725, 0.8869, 0.8205], ["Al", 0.3606, 0.5268, 0.6491], ["O", 0.4769, 0.7219, 0.7744], ["O", 0.4707, 0.011, 0.8079], ["Al", 0.6315, 0.8489, 0.6632], ["O", 0.3176, 0.6482, 0.6226], ["O", 0.518, 0.9778, 0.7505], ["O", 0.6623, 0.8257, 0.964], ["O", 0.6781, 0.3771, 0.9655], ["Al", 0.607, 0.8736, 0.7547], ["O", 0.8118, 0.6901, 0.7892], ["O", 0.9762, 0.2803, 0.7293], ["O", 0.0124, 0.523, 0.6245], ["Al", 0.181, 0.6679, 0.6421], ["Al", 0.8247, 0.4972, 0.6517], ["Al", 0.6869, 0.1696, 0.6454], ["Al", 0.182, 0.1711, 0.9433], ["Al", 0.0038, 0.2908, 0.9438], ["O", 0.1421, 0.3065, 0.6245], ["Al", 0.0973, 0.6313, 0.7821], ["O", 0.0394, 0.169, 0.9233], ["O", 0.3489, 0.1231, 0.7598], ["O", 0.9516, 0.9796, 0.719], ["Al", 0.1279, 0.1373, 0.6459], ["Al", 0.7909, 0.5735, 0.761], ["O", 0.1346, 0.9817, 0.6635], ["Al", 0.5398, 0.3413, 0.8374], ["O", 0.6402, 0.6221, 0.9184], ["O", 0.6526, 0.839, 0.7215], ["O", 0.4546, 0.6864, 0.6723], ["O", 0.4258, 0.3192, 0.8095], ["Al", 0.9221, 0.0072, 0.9053], ["O", 0.8367, 0.6774, 0.967], ["O", 0.9857, 0.9855, 0.6244], ["O", 0.2957, 0.1495, 0.6248], ["Al", 0.2756, 0.6283, 0.6932], ["O", 0.1426, 0.8319, 0.9652], ["O", 0.3233, 0.5434, 0.7209], ["Al", 0.0034, 0.3282, 0.6502]]}, "structure_after_r2scan": {"lattice_angstrom": [[9.228, 5.328, 0.0], [-9.228, 5.328, 0.0], [0.0, 0.0, 46.507]], "sites_fractional": [["Si", 0.9977, 0.5004, 0.5885], ["Si", 0.1699, 0.8312, 0.5887], ["Si", 0.9941, 0.9941, 0.5896], ["Si", 0.1605, 0.3272, 0.5882], ["Si", 0.3299, 0.6606, 0.5876], ["Si", 0.3267, 0.1627, 0.5888], ["Si", 0.4945, 0.4966, 0.5902], ["Si", 0.6599, 0.8304, 0.5909], ["Si", 0.4977, 0.0016, 0.5895], ["Si", 0.6665, 0.3311, 0.5899], ["Si", 0.8313, 0.6641, 0.5901], ["Si", 0.8313, 0.1646, 0.5887], ["C", 0.1646, 0.6643, 0.5749], ["C", 0.3314, 0.9992, 0.5754], ["C", 0.1611, 0.1621, 0.5754], ["C", 0.3291, 0.4944, 0.575], ["C", 0.4955, 0.8321, 0.5763], ["C", 0.4976, 0.3302, 0.5771], ["C", 0.6639, 0.6645, 0.5771], ["C", 0.8294, 0.9964, 0.5763], ["C", 0.6653, 0.1649, 0.5756], ["C", 0.8306, 0.4985, 0.5759], ["C", 0.9998, 0.8303, 0.5766], ["C", 0.9972, 0.3328, 0.5756], ["Si", 0.1661, 0.6663, 0.5347], ["Si", 0.3331, 0.9998, 0.535], ["Si", 0.1655, 0.1657, 0.535], ["Si", 0.3327, 0.4988, 0.5349], ["Si", 0.4995, 0.8335, 0.5355], ["Si", 0.4998, 0.3328, 0.5357], ["Si", 0.6662, 0.6663, 0.5359], ["Si", 0.8324, 0.999, 0.5355], ["Si", 0.6663, 0.1662, 0.5352], ["Si", 0.8326, 0.4997, 0.5353], ["Si", 1.0, 0.8328, 0.5355], ["Si", 0.9995, 0.3334, 0.535], ["C", 0.1667, 0.5, 0.5217], ["C", 0.3333, 0.8333, 0.5217], ["C", 0.1667, 1.0, 0.5217], ["C", 0.3333, 0.3333, 0.5217], ["C", 0.5, 0.6667, 0.5217], ["C", 0.5, 0.1667, 0.5217], ["C", 0.6667, 0.5, 0.5217], ["C", 0.8333, 0.8333, 0.5217], ["C", 0.6667, 1.0, 0.5217], ["C", 0.8333, 0.3333, 0.5217], ["C", 0.0, 0.6667, 0.5217], ["C", 0.0, 0.1667, 0.5217], ["Si", 0.1667, 0.5, 0.481], ["Si", 0.3333, 0.8333, 0.481], ["Si", 0.1667, 1.0, 0.481], ["Si", 0.3333, 0.3333, 0.481], ["Si", 0.5, 0.6667, 0.481], ["Si", 0.5, 0.1667, 0.481], ["Si", 0.6667, 0.5, 0.481], ["Si", 0.8333, 0.8333, 0.481], ["Si", 0.6667, 1.0, 0.481], ["Si", 0.8333, 0.3333, 0.481], ["Si", 0.0, 0.6667, 0.481], ["Si", 0.0, 0.1667, 0.481], ["C", 0.1667, 0.6667, 0.4674], ["C", 0.3333, 0.0, 0.4674], ["C", 0.1667, 0.1667, 0.4674], ["C", 0.3333, 0.5, 0.4674], ["C", 0.5, 0.8333, 0.4674], ["C", 0.5, 0.3333, 0.4674], ["C", 0.6667, 0.6667, 0.4674], ["C", 0.8333, 0.0, 0.4674], ["C", 0.6667, 0.1667, 0.4674], ["C", 0.8333, 0.5, 0.4674], ["C", 0.0, 0.8333, 0.4674], ["C", 0.0, 0.3333, 0.4674], ["Si", 0.1667, 0.6667, 0.4268], ["Si", 0.3333, 0.0, 0.4268], ["Si", 0.1667, 0.1667, 0.4268], ["Si", 0.3333, 0.5, 0.4268], ["Si", 0.5, 0.8333, 0.4268], ["Si", 0.5, 0.3333, 0.4268], ["Si", 0.6667, 0.6667, 0.4268], ["Si", 0.8333, 0.0, 0.4268], ["Si", 0.6667, 0.1667, 0.4268], ["Si", 0.8333, 0.5, 0.4268], ["Si", 0.0, 0.8333, 0.4268], ["Si", 0.0, 0.3333, 0.4268], ["C", 1.0, 0.5, 0.4134], ["C", 0.1667, 0.8333, 0.4134], ["C", 0.0, 0.0, 0.4134], ["C", 0.1667, 0.3333, 0.4134], ["C", 0.3333, 0.6667, 0.4134], ["C", 0.3333, 0.1667, 0.4134], ["C", 0.5, 0.5, 0.4134], ["C", 0.6667, 0.8333, 0.4134], ["C", 0.5, 1.0, 0.4134], ["C", 0.6667, 0.3333, 0.4134], ["C", 0.8333, 0.6667, 0.4134], ["C", 0.8333, 0.1667, 0.4134], ["Si", 1.0, 0.5, 0.3727], ["Si", 0.1667, 0.8333, 0.3727], ["Si", 0.0, 0.0, 0.3727], ["Si", 0.1667, 0.3333, 0.3727], ["Si", 0.3333, 0.6667, 0.3727], ["Si", 0.3333, 0.1667, 0.3727], ["Si", 0.5, 0.5, 0.3727], ["Si", 0.6667, 0.8333, 0.3727], ["Si", 0.5, 1.0, 0.3727], ["Si", 0.6667, 0.3333, 0.3727], ["Si", 0.8333, 0.6667, 0.3727], ["Si", 0.8333, 0.1667, 0.3727], ["C", 0.1667, 0.6667, 0.3591], ["C", 0.3333, 0.0, 0.3591], ["C", 0.1667, 0.1667, 0.3591], ["C", 0.3333, 0.5, 0.3591], ["C", 0.5, 0.8333, 0.3591], ["C", 0.5, 0.3333, 0.3591], ["C", 0.6667, 0.6667, 0.3591], ["C", 0.8333, 0.0, 0.3591], ["C", 0.6667, 0.1667, 0.3591], ["C", 0.8333, 0.5, 0.3591], ["C", 0.0, 0.8333, 0.3591], ["C", 0.0, 0.3333, 0.3591], ["H", 0.1667, 0.6667, 0.3361], ["H", 0.3333, 0.0, 0.3361], ["H", 0.1667, 0.1667, 0.3361], ["H", 0.3333, 0.5, 0.3361], ["H", 0.5, 0.8333, 0.3361], ["H", 0.5, 0.3333, 0.3361], ["H", 0.6667, 0.6667, 0.3361], ["H", 0.8333, 0.0, 0.3361], ["H", 0.6667, 0.1667, 0.3361], ["H", 0.8333, 0.5, 0.3361], ["H", 0.0, 0.8333, 0.3361], ["H", 0.0, 0.3333, 0.3361], ["Si", 0.0021, 0.5001, 0.9986], ["Si", 0.1665, 0.833, 0.0002], ["Si", 0.0054, 0.0043, 0.0023], ["Si", 0.17, 0.3336, 0.0001], ["Si", 0.3373, 0.6718, 0.9971], ["Si", 0.3352, 0.1661, 0.0013], ["Si", 0.504, 0.503, 0.9998], ["Si", 0.6676, 0.8332, 0.9988], ["Si", 0.5036, 0.007, 0.9992], ["Si", 0.6707, 0.3402, 0.9997], ["Si", 0.8334, 0.6665, 0.0032], ["Si", 0.8373, 0.1682, 0.0001], ["C", 0.1696, 0.6673, 0.0121], ["C", 0.3341, 0.9997, 0.0136], ["C", 0.1711, 0.1703, 0.0145], ["C", 0.336, 0.5035, 0.0116], ["C", 0.5022, 0.8372, 0.0121], ["C", 0.5008, 0.3347, 0.0133], ["C", 0.6672, 0.6678, 0.0143], ["C", 0.8348, 0.9999, 0.0131], ["C", 0.6712, 0.1716, 0.0128], ["C", 0.8381, 0.5021, 0.0142], ["C", 0.001, 0.8346, 0.0146], ["C", 0.0042, 0.3353, 0.0132], ["Si", 0.1675, 0.6666, 0.0534], ["Si", 0.3334, 0.9995, 0.0541], ["Si", 0.1675, 0.1676, 0.0547], ["Si", 0.3337, 0.5009, 0.0534], ["Si", 0.5, 0.8339, 0.0533], ["Si", 0.5001, 0.3336, 0.054], ["Si", 0.6663, 0.6668, 0.0545], ["Si", 0.8328, 0.9994, 0.054], ["Si", 0.6675, 0.1677, 0.0537], ["Si", 0.8344, 0.4998, 0.0544], ["Si", 0.0001, 0.8333, 0.0548], ["Si", 0.0008, 0.3339, 0.0539], ["C", 0.1667, 0.5, 0.0676], ["C", 0.3333, 0.8333, 0.0676], ["C", 0.1667, 1.0, 0.0676], ["C", 0.3333, 0.3333, 0.0676], ["C", 0.5, 0.6667, 0.0676], ["C", 0.5, 0.1667, 0.0676], ["C", 0.6667, 0.5, 0.0676], ["C", 0.8333, 0.8333, 0.0676], ["C", 0.6667, 1.0, 0.0676], ["C", 0.8333, 0.3333, 0.0676], ["C", 0.0, 0.6667, 0.0676], ["C", 0.0, 0.1667, 0.0676], ["Si", 0.1667, 0.5, 0.1083], ["Si", 0.3333, 0.8333, 0.1083], ["Si", 0.1667, 1.0, 0.1083], ["Si", 0.3333, 0.3333, 0.1083], ["Si", 0.5, 0.6667, 0.1083], ["Si", 0.5, 0.1667, 0.1083], ["Si", 0.6667, 0.5, 0.1083], ["Si", 0.8333, 0.8333, 0.1083], ["Si", 0.6667, 1.0, 0.1083], ["Si", 0.8333, 0.3333, 0.1083], ["Si", 0.0, 0.6667, 0.1083], ["Si", 0.0, 0.1667, 0.1083], ["C", 0.1667, 0.6667, 0.1218], ["C", 0.3333, 0.0, 0.1218], ["C", 0.1667, 0.1667, 0.1218], ["C", 0.3333, 0.5, 0.1218], ["C", 0.5, 0.8333, 0.1218], ["C", 0.5, 0.3333, 0.1218], ["C", 0.6667, 0.6667, 0.1218], ["C", 0.8333, 0.0, 0.1218], ["C", 0.6667, 0.1667, 0.1218], ["C", 0.8333, 0.5, 0.1218], ["C", 0.0, 0.8333, 0.1218], ["C", 0.0, 0.3333, 0.1218], ["Si", 0.1667, 0.6667, 0.1624], ["Si", 0.3333, 0.0, 0.1624], ["Si", 0.1667, 0.1667, 0.1624], ["Si", 0.3333, 0.5, 0.1624], ["Si", 0.5, 0.8333, 0.1624], ["Si", 0.5, 0.3333, 0.1624], ["Si", 0.6667, 0.6667, 0.1624], ["Si", 0.8333, 0.0, 0.1624], ["Si", 0.6667, 0.1667, 0.1624], ["Si", 0.8333, 0.5, 0.1624], ["Si", 0.0, 0.8333, 0.1624], ["Si", 0.0, 0.3333, 0.1624], ["C", 1.0, 0.5, 0.1758], ["C", 0.1667, 0.8333, 0.1758], ["C", 0.0, 0.0, 0.1758], ["C", 0.1667, 0.3333, 0.1758], ["C", 0.3333, 0.6667, 0.1758], ["C", 0.3333, 0.1667, 0.1758], ["C", 0.5, 0.5, 0.1758], ["C", 0.6667, 0.8333, 0.1758], ["C", 0.5, 1.0, 0.1758], ["C", 0.6667, 0.3333, 0.1758], ["C", 0.8333, 0.6667, 0.1758], ["C", 0.8333, 0.1667, 0.1758], ["Si", 1.0, 0.5, 0.2166], ["Si", 0.1667, 0.8333, 0.2166], ["Si", 0.0, 0.0, 0.2166], ["Si", 0.1667, 0.3333, 0.2166], ["Si", 0.3333, 0.6667, 0.2166], ["Si", 0.3333, 0.1667, 0.2166], ["Si", 0.5, 0.5, 0.2166], ["Si", 0.6667, 0.8333, 0.2166], ["Si", 0.5, 1.0, 0.2166], ["Si", 0.6667, 0.3333, 0.2166], ["Si", 0.8333, 0.6667, 0.2166], ["Si", 0.8333, 0.1667, 0.2166], ["C", 0.1667, 0.6667, 0.2301], ["C", 0.3333, 0.0, 0.2301], ["C", 0.1667, 0.1667, 0.2301], ["C", 0.3333, 0.5, 0.2301], ["C", 0.5, 0.8333, 0.2301], ["C", 0.5, 0.3333, 0.2301], ["C", 0.6667, 0.6667, 0.2301], ["C", 0.8333, 0.0, 0.2301], ["C", 0.6667, 0.1667, 0.2301], ["C", 0.8333, 0.5, 0.2301], ["C", 0.0, 0.8333, 0.2301], ["C", 0.0, 0.3333, 0.2301], ["H", 0.1667, 0.6667, 0.2531], ["H", 0.3333, 0.0, 0.2531], ["H", 0.1667, 0.1667, 0.2531], ["H", 0.3333, 0.5, 0.2531], ["H", 0.5, 0.8333, 0.2531], ["H", 0.5, 0.3333, 0.2531], ["H", 0.6667, 0.6667, 0.2531], ["H", 0.8333, 0.0, 0.2531], ["H", 0.6667, 0.1667, 0.2531], ["H", 0.8333, 0.5, 0.2531], ["H", 0.0, 0.8333, 0.2531], ["H", 0.0, 0.3333, 0.2531], ["Al", 0.7116, 0.5517, 0.8891], ["Al", 0.0928, 0.9837, 0.7338], ["O", 0.327, 0.3602, 0.7602], ["O", 0.4666, 0.3341, 0.7096], ["O", 0.8287, 0.6508, 0.8593], ["O", 0.6436, 0.0033, 0.6712], ["O", 0.159, 0.4876, 0.7767], ["O", 0.7749, 0.6256, 0.7257], ["O", 0.1349, 0.6469, 0.9135], ["O", 0.986, 0.9784, 0.8709], ["Al", 0.9892, 0.8309, 0.9535], ["Al", 0.4027, 0.0761, 0.9395], ["O", 0.5006, 0.8961, 0.8618], ["Al", 0.694, 0.5189, 0.9459], ["O", 0.9592, 0.6664, 0.6703], ["O", 0.1589, 0.172, 0.7221], ["Al", 0.3132, 0.7428, 0.9271], ["O", 0.3496, 0.676, 0.9613], ["O", 0.6843, 0.3329, 0.6252], ["O", 0.4686, 0.7308, 0.912], ["O", 0.125, 0.85, 0.7231], ["Al", 0.8623, 0.8329, 0.8522], ["O", 0.7477, 0.9673, 0.9041], ["O", 0.2831, 0.1378, 0.9132], ["O", 0.0143, 0.1781, 0.6699], ["O", 0.7777, 0.7992, 0.6714], ["O", 0.0138, 0.622, 0.8158], ["Al", 0.9407, 0.8202, 0.6517], ["O", 0.7484, 0.336, 0.7188], ["O", 0.6459, 0.831, 0.625], ["O", 0.459, 0.1367, 0.6697], ["Al", 0.9307, 0.4054, 0.7277], ["O", 0.0862, 0.56, 0.7124], ["O", 0.7367, 0.8923, 0.7829], ["O", 0.5511, 0.4021, 0.8744], ["O", 0.0002, 0.4873, 0.9637], ["O", 0.0309, 0.9846, 0.769], ["Al", 0.4426, 0.2896, 0.7747], ["O", 0.9285, 0.5135, 0.7599], ["O", 0.1986, 0.8272, 0.6246], ["Ca", 0.1449, 0.868, 0.8916], ["Al", 0.4478, 0.2273, 0.8918], ["O", 0.9624, 0.8582, 0.9188], ["O", 0.6607, 0.4481, 0.674], ["O", 0.3101, 0.321, 0.6667], ["O", 0.4558, 0.1487, 0.8584], ["Al", 0.598, 0.8434, 0.8837], ["O", 0.5482, 0.2097, 0.9185], ["O", 0.8409, 0.3279, 0.6644], ["Al", 0.1171, 0.8176, 0.8163], ["O", 0.4708, 0.4886, 0.6246], ["O", 0.6094, 0.405, 0.7572], ["O", 0.498, 0.0284, 0.6246], ["Al", 0.4155, 0.9779, 0.8446], ["O", 0.1648, 0.4811, 0.6632], ["Ca", 0.5529, 0.8181, 0.8179], ["Ca", 0.5721, 0.087, 0.7107], ["O", 0.5243, 0.52, 0.9641], ["Al", 0.3166, 0.3433, 0.72], ["Al", 0.5443, 0.676, 0.941], ["Al", 0.3247, 0.5292, 0.7605], ["O", 0.1637, 0.3101, 0.9639], ["O", 0.8144, 0.5207, 0.9164], ["Al", 0.0917, 0.7201, 0.6981], ["O", 0.6812, 0.793, 0.8553], ["O", 0.2032, 0.8022, 0.7835], ["O", 0.3239, 0.1557, 0.9653], ["Al", 0.8336, 0.5736, 0.8239], ["Ca", 0.6981, 0.1296, 0.9274], ["O", 0.2466, 0.7497, 0.6765], ["Al", 0.9703, 0.5055, 0.9258], ["Al", 0.3877, 0.9624, 0.7749], ["O", 0.9281, 0.331, 0.9168], ["O", 0.3439, 0.9167, 0.9191], ["Ca", 0.073, 0.2241, 0.77], ["O", 0.7161, 0.3951, 0.8269], ["O", 0.8342, 0.1772, 0.6241], ["Al", 0.774, 0.7811, 0.7094], ["Al", 0.8775, 0.854, 0.7872], ["O", 0.8511, 0.1691, 0.9653], ["O", 0.5044, 0.031, 0.9647], ["Al", 0.6572, 0.434, 0.714], ["Al", 0.9869, 0.1368, 0.7063], ["Al", 0.473, 0.311, 0.671], ["O", 0.0304, 0.0052, 0.967], ["O", 0.2249, 0.8803, 0.8461], ["Al", 0.3141, 0.0055, 0.6463], ["O", 0.845, 0.6634, 0.6255], ["O", 0.9696, 0.8601, 0.8202], ["Al", 0.34, 0.4968, 0.6469], ["O", 0.4611, 0.6841, 0.7753], ["O", 0.466, 0.9762, 0.809], ["Al", 0.618, 0.8238, 0.6621], ["O", 0.3096, 0.6356, 0.6226], ["O", 0.5066, 0.9414, 0.7509], ["O", 0.6609, 0.8193, 0.964], ["O", 0.6756, 0.3693, 0.9656], ["Al", 0.5921, 0.8355, 0.7557], ["O", 0.8018, 0.6569, 0.7903], ["O", 0.9547, 0.2499, 0.7298], ["O", 0.0068, 0.5143, 0.6247], ["Al", 0.1751, 0.6552, 0.6424], ["Al", 0.8158, 0.484, 0.6516], ["Al", 0.6756, 0.1529, 0.6464], ["Al", 0.1815, 0.1588, 0.9432], ["Al", 0.0024, 0.2728, 0.9428], ["O", 0.1436, 0.308, 0.624], ["Al", 0.0869, 0.6026, 0.7818], ["O", 0.0409, 0.1555, 0.9221], ["O", 0.3688, 0.1082, 0.7633], ["O", 0.9266, 0.9536, 0.7163], ["Al", 0.1458, 0.1466, 0.6482], ["Al", 0.7812, 0.5491, 0.7606], ["O", 0.1388, 0.9769, 0.6639], ["Al", 0.5402, 0.3176, 0.8383], ["O", 0.6407, 0.6095, 0.9181], ["O", 0.6323, 0.7974, 0.7224], ["O", 0.4422, 0.6541, 0.6717], ["O", 0.4305, 0.3111, 0.8111], ["Al", 0.9242, 0.9922, 0.9042], ["O", 0.836, 0.6722, 0.967], ["O", 0.9931, 0.9867, 0.6252], ["O", 0.2995, 0.1418, 0.6241], ["Al", 0.2654, 0.598, 0.6931], ["O", 0.1447, 0.8291, 0.9653], ["O", 0.3054, 0.5066, 0.7213], ["Al", 0.9918, 0.3134, 0.6495]]}, "definitions": "The barrier for holes is the channel's valence edge less the insulator's, and that for electrons is the insulator's conduction edge less the channel's. By our own rule, the glass's valence edge passes over one filled level for every 20 anions, which in oxides usually puts it 0.2 to 0.7 eV under the highest, and with nitrogen can put it further. Its conduction edge passes over up to as many empty levels that are spread over fewer than ten atoms.", "run_times": ["r²SCAN and HSE06 on the channel's crystal (8 atoms): 8 s on 16 vCPUs (Intel Xeon).", "melt, quench and vibrations of the glass with PET-MAD, 6 runs (125 atoms): 3,064 to 3,245 s each on 4 vCPUs (AMD EPYC).", "r²SCAN relaxation of the glass in the DFT code, 6 runs (125 atoms): 121 to 544 s each on 16 vCPUs (AMD EPYC).", "levels of the glass in the DFT code, once with HSE06 and twice with dielectric-dependent PBE0, 6 runs (125 atoms): 179 to 250 s each on 16 vCPUs (AMD EPYC).", "melt and quench of the insulator on the channel with PET-MAD, 10 runs (295 atoms): 1,305 to 1,521 s each on 16 vCPUs (AMD EPYC).", "r²SCAN relaxation of the stack in the DFT code, 10 runs (391 atoms): 175 to 639 s each on 16 vCPUs (AMD EPYC, Intel Xeon)."]}